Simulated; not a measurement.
{"series": "Loss of iBu from Sn(iBu)Z3 as a radical, in the gas", "what_changes": "the ligand Z, which stays", "about": "These values are gathered from the members' own records, and the series may have further members that aren't given here. A pair of members is compared in the methods that have both. The methods disagree on it if two put it in opposite orders, each by more than any stated margin, and it's otherwise too close to tell if one is within that margin. Signs are counted likewise. A percentage is null where the mean size is within the margin. Agreement between methods doesn't show that they're right.", "quantities": [{"quantity": "the reaction's enthalpy at 298 K, in kJ/mol", "methods_and_checks": ["Single points, in Gaussian bases, on PBE0-D3(BJ) structures, with shared vibrational and spin–orbit terms. CCSD(T) is in a triple-zeta basis, with MP2's correction to quadruple zeta. A member may never have been made. The check that follows covers only the members that are marked as within it. On 36 measured main-group bond enthalpies (nearly all to H, halogens or alkyls, and none of them to Ga or In), ωB97M-V is off by a mean of 10 kJ/mol (3.1%), and passes the marks that were set beforehand."], "members": [{"member": "SnH3(iBu) (Z = H)", "note": "It's within the check.", "ωB97M-V": 273.6, "PBE0-D3(BJ)": 264.0, "r²SCAN-D4": 246.1, "ωB97M(2)": 280.3, "CCSD(T)": 277.7}, {"member": "SnMe3(iBu) (Z = Me)", "note": "It's within the check.", "ωB97M-V": 281.2, "PBE0-D3(BJ)": 268.8, "r²SCAN-D4": 250.1, "ωB97M(2)": 287.0, "CCSD(T)": 285.5}, {"member": "Sn(iBu)4 (Z = iBu, isobutyl)", "note": "It's within the check.", "ωB97M-V": 285.5, "PBE0-D3(BJ)": 270.2, "r²SCAN-D4": 250.0, "ωB97M(2)": 289.7}, {"member": "Sn(iBu)Cl3 (Z = Cl)", "note": "It's within the check.", "ωB97M-V": 280.7, "PBE0-D3(BJ)": 268.0, "r²SCAN-D4": 249.0, "ωB97M(2)": 289.6, "CCSD(T)": 287.6}], "agreement": {"margin": 4.0, "all methods": {"on_each_member's_sign": {"agree": 4, "disagree": 0}, "on_each_pair's_order": {"agree": 0, "disagree": 0, "too_close_to_tell": 6}}, "PBE0-D3(BJ) against ωB97M-V": {"on_each_member's_sign": {"agree": 4, "disagree": 0}, "on_each_pair's_order": {"agree": 2, "disagree": 0, "too_close_to_tell": 4}, "mean_difference": -12.5, "mean_absolute_difference_as_percent_of_the_mean_size": 4.5, "mean_absolute_difference_in_changes_between_members_as_percent_of_their_mean_size": 48.1}, "r²SCAN-D4 against ωB97M-V": {"on_each_member's_sign": {"agree": 4, "disagree": 0}, "on_each_pair's_order": {"agree": 0, "disagree": 0, "too_close_to_tell": 6}, "mean_difference": -31.5, "mean_absolute_difference_as_percent_of_the_mean_size": 11.2, "mean_absolute_difference_in_changes_between_members_as_percent_of_their_mean_size": 68.0}, "ωB97M(2) against ωB97M-V": {"on_each_member's_sign": {"agree": 4, "disagree": 0}, "on_each_pair's_order": {"agree": 3, "disagree": 0, "too_close_to_tell": 3}, "mean_difference": 6.4, "mean_absolute_difference_as_percent_of_the_mean_size": 2.3, "mean_absolute_difference_in_changes_between_members_as_percent_of_their_mean_size": 41.4}, "CCSD(T) against ωB97M-V": {"on_each_member's_sign": {"agree": 3, "disagree": 0}, "on_each_pair's_order": {"agree": 2, "disagree": 0, "too_close_to_tell": 1}, "mean_difference": 5.1, "mean_absolute_difference_as_percent_of_the_mean_size": 1.8, "mean_absolute_difference_in_changes_between_members_as_percent_of_their_mean_size": 36.8}}}, {"quantity": "the length of the bond that breaks, in Å", "methods_and_checks": ["Relaxed in PBE0-D3(BJ), in the DFT code. On 33 measured gas-phase bond lengths, PBE0-D3(BJ) is off by a mean of 0.009 Å (0.5%), and passes the marks that were set beforehand."], "members": [{"member": "SnH3(iBu) (Z = H)", "PBE0-D3(BJ)": 2.154}, {"member": "SnMe3(iBu) (Z = Me)", "PBE0-D3(BJ)": 2.162}, {"member": "Sn(iBu)4 (Z = iBu, isobutyl)", "PBE0-D3(BJ)": 2.166}, {"member": "Sn(iBu)Cl3 (Z = Cl)", "PBE0-D3(BJ)": 2.133}]}]}